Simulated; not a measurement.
{"formula": "Ba2SmInSe5", "space_group": "Cmc2_1", "property": "relaxed structure and ground state", "method": {"name": "revPBE+D3", "program": "our DFT code", "in_general": "The crystal is relaxed with density functional theory in our DFT code, a plane-wave PAW code, using revPBE+D3, with spin. That is revPBE, a GGA functional, with the D3(BJ) correction for dispersion forces. DFT starts from a learned potential's guess (PET-MAD or PET-OMat) where that lies near the starting structure, and from the starting structure too where the guess goes far. A few collinear magnetic orders are tried wherever a moment survives, and the relaxation keeps the starting symmetry unless such an order lowers it. All this is at 0 K, for perfectly ordered crystals, without zero-point energy, spin–orbit coupling or a Hubbard U.", "caveats": ["Sm's empty 4f level may really lie below the conduction band, and narrow the gap.", "Holding 4f in the core can leave false steps in formation energy against La and Lu, which keep it in the valence. We haven't measured them in revPBE+D3. A frozen 4f shell overstates the lanthanides' contraction. In our r²SCAN tests against measured cells, insulators' volumes were typically 2% too large with Pr or Nd and 1 to 2% too small with Dy to Tm, against 0.5% too large with Y, La or Lu.", "Our PAW files hold the 4f electrons of Sm in the core, as those of a trivalent ion, so its 4f moments and levels are left out unless a method treats that shell by name."]}, "notes": ["Sm is calculated as trivalent, with its 4f electrons held in the core, so their moment and levels are left out. Its PAW file is pslibrary's, regenerated by Quantum ESPRESSO 7.5's atomic code with an added f projector that was set by agreement with VASP."], "values": {"volume_Å3_per_atom": 29.31, "density_g_per_cm3": 5.88, "formation_energy_eV_per_atom": -1.672, "band_gap_eV": 1.13, "least_direct_gap_eV": 1.13, "magnetic_order_without_4f_moments": "none"}, "structure": {"cell": {"a": 4.279, "b": 18.667, "c": 13.212}, "sites": [["Ba", "4a", 0, 0.1165, 0], ["Ba", "4a", 0, 0.1316, 0.3686], ["Sm", "4a", 0, 0.2114, 0.667], ["In", "4a", 0, 0.4513, 0.2445], ["Se", "4a", 0, 0.048, 0.6291], ["Se", "4a", 0, 0.291, 0.0219], ["Se", "4a", 0, 0.3137, 0.3189], ["Se", "4a", 0, 0.3614, 0.6821], ["Se", "4a", 0, 0.4938, 0.9207]], "relaxed_in": "revPBE+D3", "starting_structure": "a measured one from the Crystallography Open Database", "before_relaxation": {"space_group": "Cmc2_1", "cell": {"a": 4.287, "b": 18.805, "c": 13.25}, "sites": [["Ba", "4a", 0, 0.1162, 0], ["Ba", "4a", 0, 0.1312, 0.3675], ["Sm", "4a", 0, 0.2108, 0.6642], ["In", "4a", 0, 0.4486, 0.2447], ["Se", "4a", 0, 0.0481, 0.6324], ["Se", "4a", 0, 0.291, 0.0208], ["Se", "4a", 0, 0.3143, 0.3153], ["Se", "4a", 0, 0.3588, 0.6814], ["Se", "4a", 0, 0.4948, 0.9163]]}}, "measured": ["Measured at 153 K: a = 4.287 Å, b = 18.805 Å and c = 13.250 Å (Yin et al., Inorganic Chemistry, 2012; COD 4329520). The relaxed volume is 1.2% smaller. In the measured cell, the relaxed fractional coordinates put every atom within 0.06 Å of its measured place."], "notes_on_the_results": {"notes": ["Relaxed Ba₂SmInSe₅: space group Cmc2_1, 18 atoms in the primitive cell, 29.31 Å³ per atom, 5.88 g/cm³", "Neighbours: Ba1 and Ba2 have 8 Se at 3.25 to 3.78 Å. Sm has 6 Se at 2.81 to 3.09 Å [SmSe₆ octahedron, uneven bonds, angles 83 to 96°]. In has 4 Se (1 at 2.54, 2 at 2.63 and 1 at 2.75 Å) [InSe₄, with angles of 93, 102, 109 and 122°]. Se1 has 2 In at 2.63 Å (109° apart), 1 Sm at 3.09 Å and 2 Ba at 3.51 and 3.78 Å. Se2 has 2 Sm at 2.87 Å (96° apart) and 3 Ba (1 at 3.27 and 2 at 3.28 Å). Se3 has 1 In at 2.75 Å, 2 Sm at 2.97 Å and 3 Ba at 3.46 Å. Se4 has 1 Sm at 2.81 Å and 4 Ba (2 at 3.25 and 2 at 3.27 Å). Se5 has 1 In at 2.54 Å and 4 Ba (2 at 3.25 and 2 at 3.30 Å). The shortest Sm–In distance is 3.85 Å.", "Formation energy: −1.672 eV per atom, from bcc Ba (space group Im-3m), rhombohedral Sm (space group R-3m), fcc In (space group Fm-3m, not its usual form) and trigonal Se (space group P3_121).", "Holding 4f in the core can leave false steps in formation energy against La and Lu, which keep it in the valence. We haven't measured them in revPBE+D3. A frozen 4f shell overstates the lanthanides' contraction. In our r²SCAN tests against measured cells, insulators' volumes were typically 2% too large with Pr or Nd and 1 to 2% too small with Dy to Tm, against 0.5% too large with Y, La or Lu. Sm's empty 4f level may really lie below the conduction band, and narrow the gap.", "Magnetism: no moments survive from a start with parallel spins. Sm's 4f moment is left out, since its 4f electrons are held in the core.", "Band gap (revPBE+D3): 1.13 eV, direct, at Γ."]}, "run_times": {"this_calculation": ["The learned potential PET-OMat, first guess at the structure, which DFT may not use (18 atoms): 9 s on 4 vCPUs (AMD EPYC).", "Our DFT code, revPBE+D3 single point, 2 runs (18 atoms): 42 s (80 k-points) and 1.8 min (20 k-points, spin-polarised) on 4 vCPUs.", "Our DFT code, revPBE+D3 relaxation (18 atoms, 20 k-points, 8 steps): 2.1 min on 4 vCPUs (AMD EPYC).", "Our DFT code, revPBE+D3 single point with band energies (18 atoms, 20 k-points, bands at 48 k-points): 24 s on 16 vCPUs (AMD EPYC).", "Our DFT code, revPBE+D3 single point with band energies (18 atoms, 20 k-points, bands at 4 k-points): 31 s on 4 vCPUs (AMD EPYC).", "s-dftd3, D3 dispersion energies at several volumes (18 atoms): 1 s on 4 vCPUs (Intel Xeon).", "Together these used 27 vCPU-minutes."]}}